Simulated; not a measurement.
{"formula": "CePt2", "space_group": "Fd-3m", "property": "relaxed structure and ground state", "method": {"name": "rVV10", "program": "VASP 6.6.1", "in_general": "The crystal is relaxed with density functional theory in VASP, a plane-wave PAW code, using rVV10, a nonlocal van der Waals functional, with spin. DFT starts from a learned potential's guess (PET-MAD or PET-OMat) where that lies near the starting structure, and from the starting structure too where the guess goes far. A few collinear magnetic orders are tried wherever a moment survives, and the relaxation keeps the starting symmetry unless such an order lowers it. All this is at 0 K, for perfectly ordered crystals, without zero-point energy, spin–orbit coupling or a Hubbard U. VASP gives the energies, forces and stresses, and our own optimiser moves the atoms and the cell, with the stress corrected for the finite cutoff."}, "notes": ["Ce's 4f electrons are in the valence. Functionals often place such levels poorly, and we haven't tested rVV10 on them."], "caution": "Some of these results are doubtful; see the notes after them.", "structure": {"origin_choice": 2, "cell": {"a": 7.848}, "sites": [["Ce", "8a", 0.125, 0.125, 0.125], ["Pt", "16d", 0.5, 0.5, 0.5]], "relaxed_in": "rVV10", "starting_structure": "a calculated one from the Materials Project", "before_relaxation": {"space_group": "Fd-3m", "origin_choice": 2, "cell": {"a": 7.762}, "sites": [["Ce", "8a", 0.125, 0.125, 0.125], ["Pt", "16d", 0.5, 0.5, 0.5]]}}, "values": {"volume_Å3_per_atom": 20.14, "density_g_per_cm3": 14.57, "formation_energy_eV_per_atom": -0.99, "band_gap_eV": 0.0, "magnetic_order": "none"}, "notes_on_the_results": {"notes": ["Relaxed CePt₂: space group Fd-3m, 6 atoms in the primitive cell, 20.14 Å³ per atom, 14.57 g/cm³", "Neighbours: Ce has 12 Pt at 3.25 Å and 4 Ce at 3.40 Å. Pt has 6 Pt at 2.77 Å and 6 Ce at 3.25 Å [icosahedron].", "Formation energy: −0.990 eV per atom, from fcc Ce (space group Fm-3m) and fcc Pt (space group Fm-3m).", "Magnetism: undecided, since the states that were compared may fill their orbitals differently. The results here are for the one that ends lowest, which has no moments.", "This is the lowest state, but for one that is told of below, found from six collinear starts. On the structure relaxed from parallel spins, rougher runs with fewer k-points give the states these energies in meV per magnetic atom, by the share of Ce–Ce pairs that are opposed: 3/4 at 3.40 Å and half at 5.55 Å (0.3 to 0.7 μB on Ce), −24; 2/3 at 5.55 Å (0.6 μB on only half of the Ce), −7.3; no moments, 0. With each relaxed and with the full k-points, the lowest of them lies 0.1 meV per magnetic atom below this state, which is too little to count. The atoms that count as magnetic here are half of the Ce.", "An earlier run with moments ended about 11 meV per atom below this state, in a state of the electrons that the final runs didn't find again. So the energy here is probably too high by about that, and the differences between the orders are in doubt and aren't counted as couplings.", "Band gap (rVV10): none, so it is a metal. The density of states at the Fermi level, averaged over about 0.1 eV, is 2.58 per eV per atom."], "on_the_method": {"caveats": ["An earlier run with moments ended about 11 meV per atom below this state, in a state of the electrons that the final runs didn't find again. So the energy here is probably too high by about that, and the differences between the orders are in doubt and aren't counted as couplings."]}}, "run_times": {"this_calculation": ["VASP, rVV10 single point, 9 runs: from 99 s (6 atoms, 6×6×6 k-mesh, light settings) to 55 min (12 atoms, 108 k-points, spin-polarised, light settings) on 16 vCPUs, summing to 2.1 h.", "The learned potential PET-OMat, finite-difference Hessian to precondition DFT's relaxation, 5 runs: from 7 s to 14 s (both of those: 12 atoms) on 4 vCPUs, summing to 53 s.", "VASP, rVV10 relaxation, 5 runs: from 3.1 min (6 atoms, 6×6×6 k-mesh, 3 steps) to 1.7 h (12 atoms, 108 k-points, spin-polarised, 3 steps) on 16 vCPUs, summing to 4.6 h.", "VASP, rVV10 single point with band energies (6 atoms, 7×7×7 k-mesh, bands at 45 k-points): 3.7 min on 16 vCPUs (Intel Xeon).", "Together these used 108 vCPU-hours."]}}